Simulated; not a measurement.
{"formula": "BaMg3TiN4", "space_group": "Cm", "property": "lattice thermal conductivity", "of": {"temperature_K": 600}, "method": {"name": "the phonons' Boltzmann equation with three-phonon, four-phonon and isotope scattering, and wave-like tunnelling between branches, on forces from r²SCAN", "program": "The DFT code, phono3py 4.13 and FourPhonon 1.3, with our own scripts for the force constants", "known_error": "In our test of r²SCAN near 300 K on 44 crystals that are bonded in three dimensions, it lay typically 13% above single crystals' measured values and 50% above polycrystals', and one in ten was off by a factor of 2."}, "notes": ["The crystal is taken as perfectly ordered, and any mixing of its elements on one kind of site, as in a solid solution, would usually lower the conductivity, and greatly if their masses differ widely.", "The conductivity is a mean over directions, for the perfect lattice as it is at 0 K, whether or not that survives to this temperature.", "The force constants were fitted to the forces in 158 randomly displaced supercells, with Born charges found by perturbation theory with r²SCAN.", "The strongest bonds set the cubic forces' share, which says little of a loosely held atom.", "The carriers' medians are weighted by the heat that each mode carries, and that of the free path needn't be the product of the other two. These medians follow whichever modes still carry the heat, so more scattering can raise them.", "Branches are counted from the lowest at each wavevector.", "The phonons' mesh has 1,050 wavevectors, and a listed mode's share of the heat is that of all its equivalent wavevectors together. The modes nearest Γ also stand for the longer waves that the mesh misses, so their shares, and those of the lowest frequencies, depend on the mesh.", "Tunnelling between branches is in the conductivity, and is left out of the shares of the heat and of the medians.", "Wavevectors q are in the reciprocal axes of the conventional cell.", "The remaining notes are on the crystal's structure and ground state.", "The gap in r²SCAN is typically 20 to 30% too narrow, by our tests."], "values": {"conductivity_W_per_m_K": 4.1, "conductivity_by_axis_W_per_m_K": {"a": 3.5, "b": 5.8, "c": 3.4}, "principal_conductivities_W_per_m_K": [3.0, 3.5, 5.8], "isotopically_pure_conductivity_W_per_m_K": 4.1, "conductivity_in_100_nm_grains_W_per_m_K": 3.2, "conductivity_by_axis_within_one_100_nm_grain_W_per_m_K": {"a": 2.7, "b": 4.7, "c": 2.6}, "frequency_below_which_heat_is_carried_in_100_nm_grains_cm-1": {"50%": 136, "90%": 359}, "percent_of_heat_by_the_lowest_three_branches_in_100_nm_grains": 47, "lattice_thermal_diffusivity_mm2_per_s": 1.5, "isochoric_heat_capacity_MJ_per_m3_K": 2.76, "heat_carriers": {"median_free_path_nm": 9.1, "median_speed_km_per_s": 3.0, "median_lifetime_ps": 3.9, "percent_of_heat_capacity_that_carries_half_the_heat": 1.5}, "frequency_below_which_heat_is_carried_cm-1": {"50%": 77, "90%": 335}, "percent_of_heat_by_frequency_cm-1": {"0 to 50": 30, "50 to 100": 26, "100 to 150": 7, "150 to 200": 10, "200 to 250": 9, "250 to 300": 4, "300 to 350": 6, "350 to 400": 2, "400 to 450": 2, "over 450": 4}, "percent_of_heat_by_branch": {"1": 20, "2": 19, "3": 19, "4": 5, "5": 6, "6": 6, "7 to 27": 26}, "modes_that_carry_the_most_heat": [{"branch": 3, "at": "q = (0, 1/15, 0)", "equivalent_wavevectors": 2, "frequency_cm-1": 44, "speed_km_per_s": 6.3, "lifetime_ps": 36, "percent_of_heat": 4.3}, {"branch": 3, "at": "q = (1/5, 0, −1/7)", "equivalent_wavevectors": 2, "frequency_cm-1": 41, "speed_km_per_s": 6.4, "lifetime_ps": 23, "percent_of_heat": 2.6}, {"branch": 3, "at": "q = (1/5, 1/15, −1/7)", "equivalent_wavevectors": 4, "frequency_cm-1": 61, "speed_km_per_s": 5.5, "lifetime_ps": 13, "percent_of_heat": 2.0}, {"branch": 2, "at": "q = (0, 1/15, 0)", "equivalent_wavevectors": 2, "frequency_cm-1": 29, "speed_km_per_s": 4.4, "lifetime_ps": 33, "percent_of_heat": 1.9}, {"branch": 1, "at": "q = (1/5, 1/15, −1/7)", "equivalent_wavevectors": 4, "frequency_cm-1": 31, "speed_km_per_s": 3.7, "lifetime_ps": 26, "percent_of_heat": 1.8}, {"branch": 2, "at": "q = (1/5, 0, −1/7)", "equivalent_wavevectors": 2, "frequency_cm-1": 27, "speed_km_per_s": 4.1, "lifetime_ps": 37, "percent_of_heat": 1.7}, {"branch": 1, "at": "q = (0, 1/15, 0)", "equivalent_wavevectors": 2, "frequency_cm-1": 23, "speed_km_per_s": 3.9, "lifetime_ps": 34, "percent_of_heat": 1.6}, {"branch": 1, "at": "q = (1/5, 1/15, 0)", "equivalent_wavevectors": 4, "frequency_cm-1": 36, "speed_km_per_s": 3.5, "lifetime_ps": 20, "percent_of_heat": 1.4}], "heat_capacity_weighted_anharmonic_linewidth_percent_of_frequency": 2.6, "cubic_forces_at_classical_thermal_displacements_percent_of_harmonic": 21, "four_phonon_percent_of_heat_carrying_phonons_scattering": 9, "tunnelling_percent_of_conductivity": 10}, "structure": {"cell": {"a": 11.807, "b": 3.516, "c": 8.434, "beta": 134.28}, "sites": [["Ba", "2a", 0, 0, 0], ["Mg", "2a", 0.1848, 0, 0.5553], ["Mg", "2a", 0.3748, 0, 0.1948], ["Mg", "2a", 0.651, 0, 0.8303], ["Ti", "2a", 0.8204, 0, 0.4572], ["N", "2a", 0.2541, 0, 0.8546], ["N", "2a", 0.4044, 0, 0.6183], ["N", "2a", 0.62, 0, 0.3696], ["N", "2a", 0.7781, 0, 0.1967]], "relaxed_in": "r²SCAN", "starting_structure": "a calculated one, made by putting other elements into a structure from the Materials Project or the Crystallography Open Database and relaxing it with the learned potential PET-OMat"}, "ground_state": {"method": "r²SCAN", "program": "dft", "energy_above_hull_meV_per_atom": 0, "magnetic_order": "none"}, "notes_on_the_results": {"notes": ["The direction of the lowest principal value lies 21° from the normal to a and b.", "The conductivity would be 10% higher without four-phonon scattering, and 1% lower in the relaxation-time approximation.", "Our own correction for the longest sound waves, which phono3py's mesh samples poorly, gives 11% of the conductivity.", "The grains' walls are taken to scatter every phonon. The conductivity in grains includes 0.43 W/(m K) of tunnelling, which was calculated again with the walls' scattering added to the modes' widths. The values by axis within one grain include tunnelling.", "Tunnelling isn't calculated again for the mean values without four-phonon scattering and with one isotope of each element, but is held at 0.43 W/(m K).", "By the fitted force constants, the lowest optical mode at Γ is 89 cm⁻¹, moving the atoms mostly along b, with 56% of its kinetic energy on Ba, 17% on Mg, 14% on N and 12% on Ti; and the lowest mode of the waves that double the cell, at q = (0, 0, 1/2), is 62 cm⁻¹, moving the atoms mostly along b, with 97% of its kinetic energy on Ba. A mode can be low because its atoms are heavy, so these shares needn't show which atom is held most loosely.", "A separate calculation of its harmonic spectrum, by frozen waves, found no imaginary mode at its own wavevectors."]}, "run_times": {"this_property": ["Drawing of randomly displaced supercells: 2 s on 4 vCPUs (AMD EPYC).", "r²SCAN single point, 160 runs: from 8 s (27 atoms, 2×2×2 k-mesh) to 25 s (45 atoms, 2×2×2 k-mesh) on 4 vCPUs (AMD EPYC), summing to 42 min.", "r²SCAN single point, 2 runs (45 atoms, 12 k-points): 12 s each on 16 vCPUs (AMD EPYC).", "r²SCAN DFPT permittivity and Born charges with their ground state (9 atoms, 144 k-points, further k-points of its own for the field's response): 11 s on 16 vCPUs (AMD EPYC).", "phono3py and FourPhonon, phonon Boltzmann transport with three-phonon scattering and randomly sampled four-phonon processes, after a fit of force constants to given forces (9 atoms, 1,050 three-phonon q-points): 4.8 min on 16 vCPUs (Intel Xeon).", "Together these used 4.2 vCPU-hours."]}}